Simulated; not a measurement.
{"material": "PdGe on InAlP₂(001)", "family": "semiconductors under one contact", "design": {"semiconductor": "InAlP2", "face": "(001)", "contact": "PdGe"}, "name": "PdGe on InAlP₂(001)", "semiconductor": "InAlP2", "semiconductor_face": "(001)", "contact": "PdGe", "contact_structure": "MnP type", "contact_space_group": "Pnma", "spin": "none, so any magnetic order is left out", "terminating_element": null, "segregated_element": null, "method": "Periodic cells of alternating semiconductor and contact, each with two interfaces and its own orientation of the contact, which takes the strain. The learned potential PET-MAD chose each cell's endings and arrangement. Our DFT code then relaxed all but the semiconductor's middle in r²SCAN (PAW, 480 eV). A barrier joins r²SCAN's Fermi level to the bulk's HSE06 band edges through the electrostatic potential in that middle, with spin–orbit coupling in the valence edge. It and the interface energy are means of the cell's two interfaces. The interface energy is against the bulk semiconductor and the strained contact, whose strain energy is the learned potential's, at the chemical potentials given, which are in the middle of any range that is left free, and against the pure element for any added atoms. That with no reservoir has each cell at the potentials that favour it least, of those that the two crystals allow with the difference between the two mixed elements held as given. A relaxation has settled once its forces are under 0.12 eV/Å and the next step promises under 0.03 eV, or once they are under 0.35 eV/Å and two steps have gained under 0.03 eV.", "check_against_measurements": {"summary": "The calculated electron barriers were compared with 84 published values, for cleanly laid metals and a few silicides on 16 semiconductors, and their difference between two semiconductors under one contact was 0.42 eV off (root mean square), or 0.38 eV without two partly finished cases. Diamond, SiC, GaN and ZnO were then set aside, as their barriers had been 0.6 to 1.2 eV off in separate checks of changing the contact, and on the other eleven it was 0.30 eV off, against 0.58 eV for predicting none, with barriers that were 0.16 eV too low on average, and nearly 0.4 eV on ZnS, ZnTe and CdTe. The difference between two contacts on one III–V crystal was worse than predicting none, and so was that between two nitrides or other such compounds on Si or Ge. On Ge, counting a later comparison, six of the seven contacts that were calculated under 0.35 eV measure 0.49 to 0.60. The ordered alloys, InAs, GaSb, AlSb, AlP, BP, BAs, BeTe, CdSe, the polar faces of CdS, compound contacts on any of these but Si and Ge, hole barriers, interface energies and the effect of changing the face are unchecked.", "properties": {"electron barrier": {"bar": "missed, with an error in a change of 0.42 eV, against a bar of 0.40 and 1.50 for predicting no change, once two partly finished cases are counted", "least_change_taken_as_resolved": "0.45 eV"}}, "failed": {"a barrier's change between two contacts on one III–V crystal": "an error in a change of 0.22 eV, against a bar of 0.40 and 0.17 for predicting no change", "a barrier's change between two nitrides or other such compounds on Si or Ge": "an error in a change of 0.36 eV, against a bar of 0.40 and 0.26 for predicting no change"}}, "notes": ["every interface is clean and at 0 K; the search lets the outer 3 to 4 Å of each crystal mix, which for a reactive metal can take up most or all of the contact, as that may be only 11 Å thick", "the search is short and can miss the lowest arrangement, and the barriers have no image lowering or band bending", "the k-mesh is shifted to leave out the zone's centre, so states at a band's very edge aren't sampled; a negative barrier means that the Fermi level lies in the band, and its size is rough", "VASP supplied the band edges' small steps from the k-mesh to the true extrema, and the spin–orbit shift", "the two mixed elements' chemical potentials differ as the energies of formation of InP and AlP do, or as nearly as the contact allows", "InAlP₂ is an ordered crystal, which stands for the alloy with equal parts"], "caution": "Some of these results are doubtful; see the notes after them.", "electron_barrier_eV": 1.39, "hole_barrier_eV": 0.84, "hse06_band_gap_eV": 2.23, "interface_energy_J_per_m2": 0.7, "interface_energy_with_no_reservoir_J_per_m2": 1.21, "values_are": "means over the cells", "cells_without_a_result": 0, "barrier_standard_error_eV": 0.1, "barrier_standard_error_is": "from the 0.14 eV by which such a contact's cells usually scatter", "chemical_potentials_against_the_elements_eV": {"In": -0.36, "Al": -1.1, "P": -0.36, "Pd": -0.42, "Ge": -0.42}, "cells": [{"contact_face": "(001)", "contact_strains_percent": [6.3, -1.8], "area_angstrom2": 64.4, "formula": "Al16Ge30In20P34Pd38", "electron_barrier_eV": 1.46, "hole_barrier_eV": 0.77, "interface_energy_J_per_m2": 0.59, "k_mesh": [6, 2, 1], "largest_force_eV_per_angstrom": 0.051, "relaxation_settled": true, "thickest_mixed_layer_angstrom": 1.5, "contact_atoms": 68, "contact_atoms_over_3.6_angstrom_from_the_semiconductors": 47, "structure_from_the_learned_potential": {"lattice_angstrom": [[4.012, 4.012, 0.0], [-8.024, 8.024, 0.0], [-2.07, 1.922, 42.328]], "species": ["Pd", "Pd", "Pd", "Ge", "Ge", "Ge", "Ge", "Ge", "Ge", "Pd", "Pd", "Pd", "Pd", "Pd", "Pd", "P", "In", "In", "In", "In", "Pd", "P", "P", "P", "P", "Al", "Al", "Al", "Al", "P", "P", "P", "P", "In", "In", "In", "In", "P", "P", "P", "P", "Al", "Al", "Al", "Al", "P", "P", "P", "P", "In", "In", "In", "In", "P", "P", "P", "P", "Al", "Al", "Al", "Al", "P", "P", "P", "P", "In", "In", "In", "In", "P", "P", "P", "P", "Al", "Al", "Al", "Al", "P", "P", "P", "P", "Pd", "In", "In", "In", "In", "P", "Pd", "Pd", "Pd", "Pd", "Pd", "Pd", "Ge", "Ge", "Ge", "Ge", "Ge", "Ge", "Pd", "Pd", "Pd", "Pd", "Pd", "Pd", "Ge", "Ge", "Ge", "Ge", "Ge", "Ge", "Pd", "Pd", "Pd", "Pd", "Pd", "Pd", "Ge", "Ge", "Ge", "Ge", "Ge", "Ge", "Pd", "Pd", "Pd", "Pd", "Pd", "Pd", "Ge", "Ge", "Ge", "Ge", "Ge", "Ge", "Pd", "Pd", "Pd"], "cartesian_positions_angstrom": [[-5.487, 7.688, -14.804], [-2.9, 4.961, -14.61], [-0.216, 2.314, -14.573], [-5.617, 10.226, -14.079], [-2.951, 7.505, -14.069], [-0.425, 4.824, -13.935], [-2.674, 10.409, -13.119], [-0.215, 7.806, -12.823], [2.689, 5.064, -12.719], [-6.782, 8.85, -12.386], [-4.271, 6.275, -12.324], [-1.742, 3.759, -12.029], [0.414, 5.658, -11.732], [-4.668, 10.743, -11.771], [-2.427, 8.396, -11.691], [-4.766, 8.335, -11.149], [0.709, 3.136, -10.978], [-2.061, 5.994, -10.24], [-2.057, 2.399, -9.633], [-5.967, 6.136, -9.67], [-6.001, 9.36, -9.537], [-0.154, 6.045, -8.31], [-3.858, 5.981, -8.289], [0.092, 2.038, -8.288], [-4.123, 10.032, -8.294], [-3.982, 8.018, -7.015], [3.99, 4.016, -7.008], [0.015, 4.043, -6.993], [-0.012, 8.026, -6.978], [-2.003, 8.033, -5.676], [-6.013, 8.011, -5.717], [2.003, 4.025, -5.686], [-1.999, 4.0, -5.697], [-2.006, 6.018, -4.14], [-2.006, 10.03, -4.14], [2.006, 2.006, -4.14], [2.006, 6.018, -4.14], [0.0, 6.018, -2.588], [-4.012, 6.018, -2.588], [-4.012, 10.03, -2.588], [0.0, 2.006, -2.588], [0.0, 8.024, -1.294], [-4.012, 8.024, -1.294], [0.0, 0.0, -1.294], [0.0, 4.012, -1.294], [-2.006, 8.024, 0.0], [-6.018, 8.024, 0.0], [2.006, 4.012, 0.0], [-2.006, 4.012, 0.0], [-2.006, 6.018, 1.552], [-2.006, 10.03, 1.552], [2.006, 2.006, 1.552], [2.006, 6.018, 1.552], [0.0, 6.018, 3.104], [-4.012, 6.018, 3.104], [-4.012, 10.03, 3.104], [0.0, 2.006, 3.104], [0.0, 8.024, 4.398], [-4.012, 8.024, 4.398], [0.0, 0.0, 4.398], [0.0, 4.012, 4.398], [-2.007, 8.033, 5.693], [-6.016, 7.998, 5.69], [2.007, 4.012, 5.686], [-2.007, 4.003, 5.689], [1.998, 1.992, 7.223], [-2.032, 6.018, 7.238], [-2.002, 2.001, 7.259], [-6.004, 6.011, 7.288], [-0.022, 6.007, 8.772], [-4.04, 10.025, 8.792], [0.019, 1.99, 8.802], [-3.992, 6.005, 8.847], [0.0, 4.018, 10.077], [3.986, 3.988, 10.1], [-4.013, 8.047, 10.125], [0.01, 7.972, 10.127], [-1.962, 3.84, 11.391], [-6.048, 7.915, 11.4], [-2.005, 8.12, 11.403], [1.979, 4.15, 11.413], [-5.356, 5.986, 12.648], [-2.118, 5.946, 12.777], [1.605, 2.04, 12.742], [-1.978, 2.037, 13.34], [-7.148, 7.296, 14.096], [-4.317, 4.744, 14.248], [-0.368, 6.42, 14.798], [-2.714, 8.657, 14.88], [2.365, 3.573, 14.848], [0.244, 1.724, 15.138], [-2.264, 4.252, 15.436], [-4.833, 6.757, 15.492], [-5.059, 9.326, 15.831], [0.217, 4.21, 15.939], [-2.379, 6.668, 16.232], [3.198, 4.418, 17.051], [0.517, 6.945, 17.18], [-2.2, 9.611, 17.188], [-6.324, 8.218, 17.682], [-0.95, 2.878, 17.722], [-3.675, 5.467, 17.913], [-1.631, 7.486, 18.55], [-4.354, 10.259, 18.366], [1.084, 4.827, 18.458], [-1.491, 4.921, 19.156], [-4.238, 7.683, 19.092], [1.147, 2.279, 19.067], [-4.369, 4.759, 20.283], [-7.056, 7.466, 20.136], [-1.676, 2.113, 20.18], [-0.23, 6.212, 20.867], [-2.939, 8.918, 20.82], [2.424, 3.548, 20.812], [-2.24, 4.205, 21.573], [-4.946, 6.908, 21.525], [0.422, 1.541, 21.515], [-2.368, 6.793, 22.181], [-5.036, 9.476, 22.155], [0.332, 4.104, 22.189], [0.472, 6.958, 23.287], [-2.18, 9.613, 23.251], [3.156, 4.29, 23.26], [-3.629, 5.511, 23.921], [-6.291, 8.172, 23.865], [-0.971, 2.856, 23.911], [-1.624, 7.522, 24.625], [-4.288, 10.175, 24.572], [1.032, 4.86, 24.617], [-1.531, 4.967, 25.301], [-4.202, 7.608, 25.26], [1.176, 2.278, 25.155], [-4.369, 4.788, 26.371], [-7.011, 7.424, 26.284], [-1.751, 2.148, 26.347], [-0.315, 6.276, 27.071], [-2.904, 8.857, 26.978], [2.462, 3.552, 26.887]]}, "structure_relaxed_in_r2scan": {"lattice_angstrom": [[4.012, 4.012, 0.0], [-8.024, 8.024, 0.0], [-2.038, 1.905, 42.29]], "species": ["Pd", "Pd", "Pd", "Ge", "Ge", "Ge", "Ge", "Ge", "Ge", "Pd", "Pd", "Pd", "Pd", "Pd", "Pd", "P", "In", "In", "In", "In", "Pd", "P", "P", "P", "P", "Al", "Al", "Al", "Al", "P", "P", "P", "P", "In", "In", "In", "In", "P", "P", "P", "P", "Al", "Al", "Al", "Al", "P", "P", "P", "P", "In", "In", "In", "In", "P", "P", "P", "P", "Al", "Al", "Al", "Al", "P", "P", "P", "P", "In", "In", "In", "In", "P", "P", "P", "P", "Al", "Al", "Al", "Al", "P", "P", "P", "P", "Pd", "In", "In", "In", "In", "P", "Pd", "Pd", "Pd", "Pd", "Pd", "Pd", "Ge", "Ge", "Ge", "Ge", "Ge", "Ge", "Pd", "Pd", "Pd", "Pd", "Pd", "Pd", "Ge", "Ge", "Ge", "Ge", "Ge", "Ge", "Pd", "Pd", "Pd", "Pd", "Pd", "Pd", "Ge", "Ge", "Ge", "Ge", "Ge", "Ge", "Pd", "Pd", "Pd", "Pd", "Pd", "Pd", "Ge", "Ge", "Ge", "Ge", "Ge", "Ge", "Pd", "Pd", "Pd"], "cartesian_positions_angstrom": [[-5.516, 7.689, -14.76], [-2.929, 4.99, -14.618], [-0.2, 2.301, -14.551], [-5.649, 10.214, -14.072], [-2.986, 7.534, -14.084], [-0.453, 4.85, -13.985], [-2.706, 10.362, -13.116], [-0.252, 7.805, -12.857], [2.694, 4.971, -12.777], [-6.776, 8.826, -12.339], [-4.292, 6.27, -12.321], [-1.752, 3.824, -12.03], [0.453, 5.675, -11.795], [-4.707, 10.738, -11.773], [-2.438, 8.329, -11.686], [-4.78, 8.299, -11.101], [0.667, 3.144, -11.011], [-2.004, 6.039, -10.178], [-2.066, 2.367, -9.653], [-5.942, 6.06, -9.712], [-6.002, 9.428, -9.555], [-0.137, 6.048, -8.273], [-3.85, 5.983, -8.289], [0.069, 2.025, -8.294], [-4.092, 10.047, -8.305], [-3.973, 8.028, -7.024], [3.994, 4.01, -7.002], [0.017, 4.027, -6.984], [0.007, 8.038, -6.962], [-1.997, 8.034, -5.679], [-6.004, 8.013, -5.723], [2.006, 4.022, -5.684], [-1.992, 4.003, -5.688], [-2.006, 6.018, -4.14], [-2.006, 10.03, -4.14], [2.006, 2.006, -4.14], [2.006, 6.018, -4.14], [0.0, 6.018, -2.588], [-4.012, 6.018, -2.588], [-4.012, 10.03, -2.588], [0.0, 2.006, -2.588], [0.0, 8.024, -1.294], [-4.012, 8.024, -1.294], [0.0, 0.0, -1.294], [0.0, 4.012, -1.294], [-2.006, 8.024, 0.0], [-6.018, 8.024, 0.0], [2.006, 4.012, 0.0], [-2.006, 4.012, 0.0], [-2.006, 6.018, 1.552], [-2.006, 10.03, 1.552], [2.006, 2.006, 1.552], [2.006, 6.018, 1.552], [0.0, 6.018, 3.104], [-4.012, 6.018, 3.104], [-4.012, 10.03, 3.104], [0.0, 2.006, 3.104], [0.0, 8.024, 4.398], [-4.012, 8.024, 4.398], [0.0, 0.0, 4.398], [0.0, 4.012, 4.398], [-2.007, 8.028, 5.701], [-6.014, 7.998, 5.696], [2.005, 4.011, 5.69], [-2.009, 4.005, 5.696], [2.002, 1.993, 7.222], [-2.032, 6.014, 7.243], [-2.009, 1.997, 7.254], [-5.998, 6.007, 7.283], [-0.023, 5.998, 8.78], [-4.032, 10.019, 8.788], [0.014, 1.98, 8.791], [-3.994, 5.994, 8.857], [-0.015, 3.994, 10.066], [3.995, 3.983, 10.092], [-4.013, 8.041, 10.121], [-0.004, 7.963, 10.14], [-1.969, 3.829, 11.399], [-6.04, 7.937, 11.409], [-2.023, 8.091, 11.42], [1.972, 4.133, 11.382], [-5.416, 5.985, 12.674], [-2.049, 5.923, 12.823], [1.64, 2.05, 12.766], [-2.027, 1.981, 13.291], [-7.155, 7.333, 14.132], [-4.282, 4.758, 14.214], [-0.308, 6.428, 14.801], [-2.707, 8.691, 14.893], [2.349, 3.528, 14.917], [0.181, 1.729, 15.144], [-2.255, 4.261, 15.438], [-4.813, 6.75, 15.461], [-4.965, 9.312, 15.9], [0.22, 4.24, 15.976], [-2.338, 6.688, 16.235], [3.185, 4.433, 17.105], [0.498, 6.962, 17.201], [-2.183, 9.626, 17.195], [-6.307, 8.192, 17.676], [-0.974, 2.899, 17.74], [-3.671, 5.484, 17.883], [-1.637, 7.519, 18.573], [-4.348, 10.27, 18.384], [1.075, 4.842, 18.487], [-1.528, 4.932, 19.173], [-4.239, 7.658, 19.136], [1.128, 2.259, 19.091], [-4.369, 4.797, 20.27], [-7.049, 7.481, 20.139], [-1.684, 2.137, 20.186], [-0.252, 6.231, 20.858], [-2.947, 8.912, 20.835], [2.427, 3.555, 20.802], [-2.262, 4.229, 21.568], [-4.954, 6.91, 21.542], [0.419, 1.557, 21.514], [-2.365, 6.81, 22.198], [-5.036, 9.487, 22.157], [0.33, 4.127, 22.171], [0.464, 6.956, 23.26], [-2.199, 9.614, 23.248], [3.139, 4.285, 23.221], [-3.643, 5.513, 23.904], [-6.318, 8.198, 23.849], [-0.973, 2.866, 23.876], [-1.625, 7.513, 24.616], [-4.302, 10.194, 24.559], [1.04, 4.867, 24.583], [-1.542, 4.957, 25.28], [-4.222, 7.617, 25.228], [1.141, 2.279, 25.145], [-4.335, 4.795, 26.326], [-7.007, 7.453, 26.243], [-1.71, 2.141, 26.281], [-0.311, 6.263, 27.032], [-2.909, 8.867, 26.925], [2.437, 3.554, 26.84]]}}, {"contact_face": "(001)", "contact_strains_percent": [-1.8, -4.3], "area_angstrom2": 96.6, "formula": "Al24Ge32In31P48Pd41", "electron_barrier_eV": 1.33, "hole_barrier_eV": 0.91, "interface_energy_J_per_m2": 0.8, "k_mesh": [6, 2, 1], "largest_force_eV_per_angstrom": 0.097, "relaxation_settled": true, "thickest_mixed_layer_angstrom": 0.8, "contact_atoms": 73, "contact_atoms_over_3.6_angstrom_from_the_semiconductors": 45, "structure_from_the_learned_potential": {"lattice_angstrom": [[4.012, 4.012, 0.0], [-12.035, 12.035, 0.0], [-1.701, -2.354, 36.937]], "species": ["Pd", "Pd", "Pd", "Pd", "Pd", "Ge", "Ge", "Ge", "Ge", "Ge", "Ge", "Ge", "Ge", "Ge", "Ge", "Pd", "Pd", "Pd", "Pd", "Pd", "Pd", "Pd", "Pd", "Pd", "Pd", "In", "In", "In", "In", "In", "Pd", "In", "In", "P", "P", "P", "P", "P", "P", "Al", "Al", "Al", "Al", "Al", "Al", "P", "P", "P", "P", "P", "P", "In", "In", "In", "In", "In", "In", "P", "P", "P", "P", "P", "P", "Al", "Al", "Al", "Al", "Al", "Al", "P", "P", "P", "P", "P", "P", "In", "In", "In", "In", "In", "In", "P", "P", "P", "P", "P", "P", "Al", "Al", "Al", "Al", "Al", "Al", "P", "P", "P", "P", "P", "P", "In", "In", "In", "In", "In", "In", "P", "P", "P", "P", "P", "P", "Al", "Al", "Al", "Al", "Al", "Al", "P", "P", "P", "P", "P", "P", "In", "In", "In", "In", "In", "Ge", "In", "Ge", "Pd", "Pd", "Pd", "Pd", "Pd", "Pd", "Pd", "Pd", "Pd", "Pd", "Ge", "Ge", "Ge", "Ge", "Ge", "Ge", "Ge", "Ge", "Ge", "Ge", "Pd", "Pd", "Pd", "Pd", "Pd", "Pd", "Pd", "Pd", "Pd", "Pd", "Ge", "Ge", "Ge", "Ge", "Ge", "Ge", "Ge", "Ge", "Ge", "Ge", "Pd", "Pd", "Pd", "Pd", "Pd"], "cartesian_positions_angstrom": [[0.126, 5.923, -14.917], [-6.981, 12.96, -15.018], [-2.176, 8.253, -14.88], [2.705, 3.35, -14.839], [-4.683, 10.737, -14.918], [-9.369, 12.964, -14.09], [-4.646, 8.291, -14.008], [-2.313, 5.747, -14.13], [0.329, 3.5, -13.918], [-7.069, 10.558, -13.973], [-9.805, 10.207, -13.297], [-0.021, 0.585, -13.05], [-4.937, 5.568, -13.059], [1.134, 6.408, -12.735], [-3.858, 11.565, -12.723], [-1.205, 7.114, -12.397], [-8.141, 14.22, -12.322], [-3.206, 9.254, -12.164], [1.808, 4.17, -11.86], [-6.188, 12.022, -12.093], [-5.608, 7.72, -11.768], [-9.99, 12.112, -11.822], [-2.885, 4.726, -11.946], [-0.624, 2.625, -11.796], [-7.936, 9.811, -11.753], [-0.605, 5.071, -10.629], [-3.146, 7.098, -10.516], [2.044, 2.104, -10.036], [-5.834, 9.975, -10.118], [-6.121, 13.932, -9.985], [0.016, 0.087, -9.826], [-2.198, 10.178, -9.716], [-1.897, 2.113, -9.527], [-7.992, 9.994, -8.47], [-4.043, 6.071, -8.316], [-0.06, 5.997, -8.268], [-8.034, 14.021, -8.277], [0.213, 2.007, -8.132], [-4.163, 10.062, -8.191], [-8.017, 11.953, -7.08], [-4.017, 4.044, -7.044], [-8.075, 8.101, -7.01], [-7.95, 15.997, -6.954], [-4.074, 8.03, -6.956], [0.054, 4.048, -6.928], [-6.051, 12.044, -5.704], [-9.963, 12.015, -5.685], [-2.01, 8.033, -5.718], [-6.073, 8.025, -5.679], [2.06, 4.017, -5.669], [-2.013, 4.007, -5.71], [-6.018, 10.03, -4.14], [-6.018, 14.041, -4.14], [-2.006, 6.018, -4.14], [-2.006, 10.03, -4.14], [-10.03, 14.041, -4.14], [2.006, 6.018, -4.14], [-4.012, 10.03, -2.588], [-8.024, 10.03, -2.588], [0.0, 6.018, -2.588], [-4.012, 6.018, -2.588], [-8.024, 14.041, -2.588], [0.0, 2.006, -2.588], [-4.012, 12.035, -1.294], [-8.024, 12.035, -1.294], [0.0, 8.024, -1.294], [-4.012, 8.024, -1.294], [0.0, 0.0, -1.294], [0.0, 4.012, -1.294], [-6.018, 12.035, 0.0], [-10.03, 12.035, 0.0], [-2.006, 8.024, 0.0], [-6.018, 8.024, 0.0], [2.006, 4.012, 0.0], [-2.006, 4.012, 0.0], [-6.018, 10.03, 1.552], [-6.018, 14.041, 1.552], [-2.006, 6.018, 1.552], [-2.006, 10.03, 1.552], [-10.03, 14.041, 1.552], [2.006, 6.018, 1.552], [-4.012, 10.03, 3.104], [-8.024, 10.03, 3.104], [0.0, 6.018, 3.104], [-4.012, 6.018, 3.104], [-8.024, 14.041, 3.104], [0.0, 2.006, 3.104], [-4.012, 12.035, 4.398], [-8.024, 12.035, 4.398], [0.0, 8.024, 4.398], [-4.012, 8.024, 4.398], [0.0, 0.0, 4.398], [0.0, 4.012, 4.398], [-6.02, 12.019, 5.689], [-10.034, 12.059, 5.692], [-2.002, 8.001, 5.683], [-6.017, 8.017, 5.677], [2.005, 3.999, 5.71], [-2.001, 4.012, 5.697], [-6.052, 14.047, 7.211], [-6.006, 6.006, 7.219], [-6.012, 10.008, 7.249], [-1.983, 2.008, 7.257], [-2.001, 6.013, 7.272], [1.979, 2.003, 7.3], [-8.058, 10.008, 8.743], [0.025, 6.037, 8.802], [-3.981, 9.962, 8.777], [-8.016, 14.045, 8.823], [-4.03, 6.03, 8.804], [-0.021, 1.982, 8.888], [-4.012, 11.992, 10.004], [-8.026, 12.0, 10.056], [0.024, 4.05, 10.128], [-0.027, 8.05, 10.105], [-4.008, 7.997, 10.164], [-8.066, 16.001, 10.216], [-6.004, 11.852, 11.304], [-2.019, 4.115, 11.343], [-6.095, 8.148, 11.345], [-9.984, 12.052, 11.4], [1.959, 3.933, 11.544], [-1.965, 7.923, 11.478], [-9.784, 9.89, 12.709], [-2.281, 10.087, 12.803], [-1.796, 2.113, 12.883], [-6.291, 10.077, 13.206], [-1.591, 5.839, 13.193], [0.712, 3.136, 13.675], [-9.222, 12.86, 13.721], [-4.308, 7.63, 14.154], [0.556, 5.369, 14.855], [-4.022, 10.029, 14.85], [-1.875, 7.976, 14.956], [3.007, 3.21, 14.985], [-6.813, 12.817, 14.923], [-8.408, 10.432, 15.025], [-1.446, 3.436, 15.568], [-3.452, 5.655, 15.43], [0.834, 1.408, 15.57], [-6.311, 8.41, 15.511], [-10.745, 11.013, 15.95], [0.15, 7.386, 16.31], [-1.92, 10.053, 16.208], [-4.72, 12.152, 16.112], [2.497, 5.119, 16.43], [-7.599, 11.825, 17.064], [-0.214, 4.74, 17.258], [-2.644, 7.111, 17.235], [-4.94, 9.617, 17.197], [2.284, 2.432, 17.286], [-7.423, 9.44, 17.939], [-9.983, 12.042, 18.075], [-0.194, 2.293, 18.188], [-2.611, 4.682, 18.108], [-5.104, 7.235, 18.17], [-5.574, 11.619, 18.648], [-7.78, 13.832, 18.704], [1.718, 4.343, 18.873], [-0.66, 6.777, 18.796], [-2.989, 9.086, 18.779], [-9.397, 10.002, 19.467], [0.153, 0.26, 19.66], [-2.226, 2.749, 19.653], [-4.581, 5.214, 19.62], [-7.148, 7.526, 19.564], [-6.713, 10.242, 20.367], [-9.087, 12.704, 20.487], [0.462, 3.004, 20.626], [-1.858, 5.549, 20.558], [-4.367, 7.898, 20.564], [-6.634, 12.646, 21.227], [2.892, 3.108, 21.412], [0.63, 5.42, 21.39], [-1.953, 8.015, 21.315], [-4.315, 10.322, 21.318]]}, "structure_relaxed_in_r2scan": {"lattice_angstrom": [[4.012, 4.012, 0.0], [-12.035, 12.035, 0.0], [-1.667, -2.358, 36.943]], "species": ["Pd", "Pd", "Pd", "Pd", "Pd", "Ge", "Ge", "Ge", "Ge", "Ge", "Ge", "Ge", "Ge", "Ge", "Ge", "Pd", "Pd", "Pd", "Pd", "Pd", "Pd", "Pd", "Pd", "Pd", "Pd", "In", "In", "In", "In", "In", "Pd", "In", "In", "P", "P", "P", "P", "P", "P", "Al", "Al", "Al", "Al", "Al", "Al", "P", "P", "P", "P", "P", "P", "In", "In", "In", "In", "In", "In", "P", "P", "P", "P", "P", "P", "Al", "Al", "Al", "Al", "Al", "Al", "P", "P", "P", "P", "P", "P", "In", "In", "In", "In", "In", "In", "P", "P", "P", "P", "P", "P", "Al", "Al", "Al", "Al", "Al", "Al", "P", "P", "P", "P", "P", "P", "In", "In", "In", "In", "In", "In", "P", "P", "P", "P", "P", "P", "Al", "Al", "Al", "Al", "Al", "Al", "P", "P", "P", "P", "P", "P", "In", "In", "In", "In", "In", "Ge", "In", "Ge", "Pd", "Pd", "Pd", "Pd", "Pd", "Pd", "Pd", "Pd", "Pd", "Pd", "Ge", "Ge", "Ge", "Ge", "Ge", "Ge", "Ge", "Ge", "Ge", "Ge", "Pd", "Pd", "Pd", "Pd", "Pd", "Pd", "Pd", "Pd", "Pd", "Pd", "Ge", "Ge", "Ge", "Ge", "Ge", "Ge", "Ge", "Ge", "Ge", "Ge", "Pd", "Pd", "Pd", "Pd", "Pd"], "cartesian_positions_angstrom": [[0.128, 5.891, -14.955], [-7.053, 13.03, -15.012], [-2.201, 8.241, -14.875], [2.705, 3.319, -14.884], [-4.657, 10.718, -14.82], [-9.415, 12.968, -14.119], [-4.625, 8.266, -14.021], [-2.291, 5.774, -14.173], [0.328, 3.475, -13.953], [-7.085, 10.621, -14.008], [-9.8, 10.246, -13.329], [-0.056, 0.579, -13.143], [-4.948, 5.565, -13.149], [1.187, 6.422, -12.812], [-3.782, 11.623, -12.694], [-1.166, 7.085, -12.399], [-8.122, 14.2, -12.308], [-3.191, 9.283, -12.148], [1.778, 4.169, -11.896], [-6.127, 12.017, -12.117], [-5.545, 7.713, -11.752], [-10.049, 12.155, -11.853], [-2.902, 4.74, -11.984], [-0.575, 2.546, -11.756], [-7.958, 9.889, -11.757], [-0.606, 5.043, -10.65], [-3.123, 7.095, -10.535], [2.045, 2.104, -10.006], [-5.846, 9.977, -10.101], [-6.12, 13.934, -9.991], [-0.009, 0.092, -9.873], [-2.204, 10.24, -9.686], [-1.904, 2.084, -9.509], [-8.003, 9.995, -8.452], [-4.019, 6.064, -8.331], [-0.081, 5.994, -8.282], [-8.029, 14.01, -8.268], [0.209, 1.985, -8.111], [-4.173, 10.069, -8.176], [-8.024, 11.947, -7.061], [-4.021, 4.043, -7.038], [-8.081, 8.1, -6.994], [-7.96, 15.98, -6.93], [-4.069, 8.022, -6.955], [0.036, 4.042, -6.924], [-6.058, 12.043, -5.695], [-9.97, 12.016, -5.677], [-2.011, 8.034, -5.716], [-6.071, 8.026, -5.682], [2.045, 4.012, -5.671], [-2.022, 4.01, -5.709], [-6.018, 10.03, -4.14], [-6.018, 14.041, -4.14], [-2.006, 6.018, -4.14], [-2.006, 10.03, -4.14], [-10.03, 14.041, -4.14], [2.006, 6.018, -4.14], [-4.012, 10.03, -2.588], [-8.024, 10.03, -2.588], [0.0, 6.018, -2.588], [-4.012, 6.018, -2.588], [-8.024, 14.041, -2.588], [0.0, 2.006, -2.588], [-4.012, 12.035, -1.294], [-8.024, 12.035, -1.294], [0.0, 8.024, -1.294], [-4.012, 8.024, -1.294], [0.0, 0.0, -1.294], [0.0, 4.012, -1.294], [-6.018, 12.035, 0.0], [-10.03, 12.035, 0.0], [-2.006, 8.024, 0.0], [-6.018, 8.024, 0.0], [2.006, 4.012, 0.0], [-2.006, 4.012, 0.0], [-6.018, 10.03, 1.552], [-6.018, 14.041, 1.552], [-2.006, 6.018, 1.552], [-2.006, 10.03, 1.552], [-10.03, 14.041, 1.552], [2.006, 6.018, 1.552], [-4.012, 10.03, 3.104], [-8.024, 10.03, 3.104], [0.0, 6.018, 3.104], [-4.012, 6.018, 3.104], [-8.024, 14.041, 3.104], [0.0, 2.006, 3.104], [-4.012, 12.035, 4.398], [-8.024, 12.035, 4.398], [0.0, 8.024, 4.398], [-4.012, 8.024, 4.398], [0.0, 0.0, 4.398], [0.0, 4.012, 4.398], [-6.021, 12.029, 5.691], [-10.035, 12.059, 5.698], [-2.003, 8.005, 5.689], [-6.019, 8.021, 5.679], [2.003, 4.001, 5.715], [-2.002, 4.012, 5.701], [-6.052, 14.051, 7.218], [-6.014, 6.011, 7.215], [-6.016, 10.016, 7.238], [-1.988, 2.008, 7.257], [-2.002, 6.013, 7.267], [1.976, 2.003, 7.302], [-8.052, 10.011, 8.745], [0.02, 6.034, 8.802], [-3.994, 9.978, 8.773], [-8.021, 14.051, 8.825], [-4.038, 6.045, 8.793], [-0.03, 1.981, 8.888], [-4.015, 12.0, 10.003], [-8.024, 12.004, 10.048], [0.009, 4.045, 10.126], [-0.043, 8.063, 10.075], [-4.026, 8.014, 10.146], [-8.069, 16.006, 10.214], [-6.001, 11.858, 11.308], [-2.048, 4.145, 11.329], [-6.101, 8.156, 11.367], [-9.99, 12.084, 11.397], [1.949, 3.953, 11.569], [-1.983, 7.942, 11.452], [-9.849, 9.927, 12.699], [-2.254, 10.082, 12.822], [-1.848, 2.149, 12.869], [-6.32, 10.078, 13.226], [-1.614, 5.879, 13.15], [0.657, 3.106, 13.641], [-9.164, 12.88, 13.715], [-4.311, 7.646, 14.207], [0.527, 5.388, 14.848], [-4.05, 10.083, 14.849], [-1.825, 7.946, 14.945], [2.877, 3.275, 14.926], [-6.706, 12.681, 14.874], [-8.49, 10.48, 15.078], [-1.431, 3.456, 15.525], [-3.449, 5.652, 15.4], [0.834, 1.335, 15.524], [-6.294, 8.396, 15.548], [-10.918, 10.897, 15.965], [0.18, 7.382, 16.326], [-1.974, 9.996, 16.271], [-4.683, 12.163, 16.224], [2.482, 5.146, 16.437], [-7.51, 11.826, 17.064], [-0.195, 4.766, 17.286], [-2.673, 7.109, 17.243], [-4.949, 9.635, 17.241], [2.255, 2.38, 17.236], [-7.411, 9.477, 17.968], [-9.895, 11.96, 17.972], [-0.213, 2.344, 18.157], [-2.574, 4.67, 18.095], [-5.1, 7.259, 18.176], [-5.541, 11.604, 18.714], [-7.777, 13.854, 18.617], [1.807, 4.281, 18.839], [-0.69, 6.815, 18.774], [-2.989, 9.104, 18.776], [-9.393, 9.993, 19.499], [0.237, 0.283, 19.604], [-2.252, 2.702, 19.643], [-4.561, 5.232, 19.611], [-7.13, 7.549, 19.602], [-6.696, 10.219, 20.426], [-9.072, 12.723, 20.41], [0.502, 3.004, 20.589], [-1.856, 5.525, 20.527], [-4.328, 7.911, 20.591], [-6.626, 12.649, 21.222], [2.928, 3.11, 21.346], [0.646, 5.4, 21.421], [-1.904, 7.981, 21.288], [-4.279, 10.345, 21.37]]}}], "notes_on_the_results": {"notes": ["in 1 of its 2 cells the two crystals have mixed, so the interface isn't abrupt: the barrier there is that of the mixed layer found, and not of the contact's own crystal and face, and the interface energy includes the heat of that reaction, as far as this thin cell and short search let it go", "the search could add or remove atoms at the chemical potentials given, as if from a reservoir, and the interface energy includes what that gained; had the two crystals been their only source, with pure elements left over or the alloy's proportions shifted, the same cells would give 1.21 J/m², or less if those elements reacted in turn", "along (001) this ordered alloy is a stack of pure planes, and the search tried only three of each face's four endings, so which parent compound's layer meets the contact, and a surplus of up to a plane, may come from that limit or from only a slight preference"]}, "run_times": ["structure search with the learned potential PET-MAD, 4 runs (138 to 216 atoms): 878 to 1,173 s each on 16 vCPUs (AMD EPYC).", "r²SCAN relaxation in our DFT code, 2 runs (138 to 176 atoms): 162 to 215 s each on 16 vCPUs (AMD EPYC).", "r²SCAN single point in our DFT code (138 atoms): 900 s on 16 vCPUs (Intel Xeon).", "r²SCAN single point in our DFT code (176 atoms): 186 s on 60 vCPUs (Intel Xeon)."]}